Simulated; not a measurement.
{"formula": "Fe7ZnAl4", "space_group": "P-3m1", "property": "magnetic moments under pressure", "method": {"name": "r²SCAN, from cells of slightly less and more volume with the shape and atoms relaxed, at 0 K", "program": "dft", "known_error": "In our tests of r²SCAN on three strongly magnetic metals, the net moment's fall with pressure was within 12% of the measured one in two of them, but three times too small in YFe₂, and in 29 crystals whose d ln m/d ln V was 1 or more, another meta-GGA found no magnetic order in half, and typically differed by a factor of two in the rest."}, "notes": ["The remaining notes are on the crystal's structure and ground state.", "r²SCAN puts the magnetic metals Cr, Fe and Co too low in energy beside many of their compounds, so one that has been made can seem unstable, most of all where that element is among its competing phases.", "r²SCAN can give a metal moments that are too large, or that the real one lacks, and can choose the wrong order."], "caution": "Some of these results are doubtful; see the notes after them.", "structure": {"cell": {"a": 4.139, "c": 10.144}, "sites": [["Fe", "1a", 0, 0, 0], ["Fe", "2c", 0, 0, 0.2384], ["Fe", "2d", "1/3", "2/3", 0.1825], ["Fe", "2d", "1/3", "2/3", 0.4231], ["Zn", "1b", 0, 0, 0.5], ["Al", "2d", "1/3", "2/3", 0.6678], ["Al", "2d", "1/3", "2/3", 0.9237]], "relaxed_in": "r²SCAN", "starting_structure": "a calculated one from the Alexandria database"}, "values": {"log_moment_slope_with_log_volume": 0.89, "hydrostatic_bulk_modulus_GPa": 133}, "ground_state": {"method": "r²SCAN", "program": "dft", "energy_above_hull_meV_per_atom": 59, "magnetic_order": "ferromagnetic"}, "notes_on_the_results": {"notes": ["With 2% less and more volume (steps of 0.02 in ln V), and the shape and atoms relaxed, in the same magnetic order, the pressure changes by +2.77 and −2.53 GPa, which is a bulk modulus of 133 GPa. Each 1% of volume changes a by 0.33% and c by 0.33%.", "The integral of the spin density's size, which is 1.64 μB per atom, changes by −1.78% when squeezed and by +1.76% when stretched, so d ln m/d ln V is 0.89. The net moment changes by −0.327 and +0.332 μB per formula unit.", "Its elastic constants didn't settle whether the structure is mechanically stable, and these results are for it with its symmetry kept."]}, "run_times": {"this_property": ["r²SCAN relaxation in a fixed cell, 7 runs (12 atoms, 576 k-points, spin-polarised): from 37 s (1 step) to 79 s (4 steps) on 16 vCPUs (AMD EPYC), summing to 6.5 min."]}}